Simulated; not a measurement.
{"fragment": "N2O", "formula": "N2O", "covered_by": "O*, 10 in the cell, or 9.9 a nm²", "face": "Rh(111)", "about": "Part of a network of reactions for the thermal atomic layer deposition of Rh on itself. The slab was cut from the crystal at rev-vdW-DF2's lattice (a = 3.811 Å), and is 6.6 Å thick, with its lowest 50% of atoms held. In rev-vdW-DF2's tests of this slab with Cl, CO and an adatom, a finer k-mesh than the energies' moved an energy of adsorption by up to 0.01 eV (0.6%), a wider cell (where the site was the same) by 0.04 eV (2.1%), and more held layers by 0.06 eV (3.0%), where the percentages are of those energies' mean size. The clean slab has no moment in rev-vdW-DF2, but r²SCAN+rVV10 has a magnetic state that is 3 meV an atom lower, which isn't used.", "method": "Plane-wave PAW DFT in our DFT code. rev-vdW-DF2 made the structures and vibrations, from starts that learned potentials proposed, and r²SCAN+rVV10, optB88-vdW and RPBE are single points on those structures. optB88-vdW is close kin to rev-vdW-DF2, so their agreement shows little. RPBE has no dispersion, so it binds large fragments too weakly, to the slab and to each other. A star marks what is adsorbed. Energies are electronic, with no zero-point energy unless they say so. PET-MAD ran with D3 dispersion. The slab is Rh64, with its lowest 32 atoms held, in a cell of 1.01 nm² by 25 Å, with a dipole correction. Its k-mesh is 2×2 shifted for structures and 3×3 shifted for energies, which are extrapolated from a Gaussian smearing of 0.2 eV. Each energy had a search for lower electronic states. rev-vdW-DF2's also tested for a magnet, and the other methods have spin only where it found one. In a bond or a structure the slab's atoms are marked (s) and the layer's (l), and z is from the slab's highest atom under the layer alone. Atoms count as bonded within 1.22 times the sum of their covalent radii plus 0.1 Å, and hollows of different stacking aren't told apart. Wavenumbers are with the slab held still, so by the reduced mass the stretch of a bond to one of its atoms is too low, by up to about half where that atom is much the lighter. The layer is held still too, so the stretch of a heavy atom's bond to one of its light atoms can be several times too low. The layer's copies are spectators, and whatever the equation names is added to them. Every structure has that same count, which stay whole on the slab but are arranged anew, and its energy is taken against the layer alone, as its own search arranged it, which needn't be the lowest way. What is added can squeeze the spectators into the rest of a small cell, which can cost more than on a wide face at this coverage. Only a metal atom that is added, bare or in a complex, may bond to spectators, and not if one of its ligands is their like. Any other bond to one counts as another species, and so as another step. Whether such a layer would form, or last at a process's temperature, isn't tested here.", "the_layer_alone_in_rev-vdW-DF2": {"copies_by_their_bonds": {"O to 3 Rh": 10}}, "known_errors": ["Against 9 binding energies of H, O and small molecules on Ru, Rh and Ir, derived from measurements, the mean absolute error was 0.33 eV (29% of the mean size) in rev-vdW-DF2, 0.49 (43%) in r²SCAN+rVV10, 0.33 (29%) in optB88-vdW and 0.29 (25%) in RPBE. In rev-vdW-DF2, all of them were too strong. RPBE's error is mostly that of NH₃ and two alkanes, which it binds too weakly or not at all. In rev-vdW-DF2, 7 differences between them of over 0.2 eV (0.61 on average) were 25% off, and 100% had the right sign. So rev-vdW-DF2 missed our pass mark (0.2 eV and 25%, with differences under 50% off and 85% right in sign). Trends between faces are barely tested. No measured case had a halogen, a precursor or a large ligand, or was on Mo or a compound.", "That check is of clean faces. Among spectators only two values were checked, water's binding among O on Ru and CO's barrier to burning among O on Rh (with 0.44 of a layer, against the measured 0.5), and the mean absolute error was 0.18 eV (20% of the mean size) in rev-vdW-DF2, 0.33 (37%) in r²SCAN+rVV10, 0.18 (21%) in optB88-vdW and 0.27 (30%) in RPBE. These are too few for a pass.", "A lower arrangement may exist. A fragment that is no step's reactant has seldom had such a start.", "Of 161 random states and tops on covered faces, a search twice as long from another seed found one lower by over 0.1 eV for 29 (18%), by 1.12 eV at most, and only a higher one for 25. It found one for 1 of the 2 that had none.", "In 14 random cases with no spin in the narrower cells, VASP's r²SCAN+rVV10 gave the saddles' heights over their two ends within 0.008 eV of this program's on average (1.0% of their mean size), and 0.04 eV at worst."], "search": "The learned potential PET-MAD relaxed 56 starts, and then 48 changes to the lowest. The starts brought the free molecule down onto the layer or into a hole in it, or took its poses from the clean face, so a lower form may lie behind a barrier. Another learned potential relaxed the lowest again. DFT relaxed 5 of the proposed structures.", "reaction": "N2O(g) → N2O*", "its_energy_eV": {"covered": {"rev-vdW-DF2": -0.22, "r²SCAN+rVV10": -0.3, "optB88-vdW": -0.3, "RPBE": 0.12, "range": "0.42 eV, 179% of their mean size (0.08 eV without RPBE)", "signs": "differ, but only by RPBE's"}, "clean": {"rev-vdW-DF2": -0.6, "r²SCAN+rVV10": -0.79, "optB88-vdW": -0.57, "RPBE": 0.22}}, "rise_from_the_clean_face_eV": {"rev-vdW-DF2": 0.38, "r²SCAN+rVV10": 0.49, "optB88-vdW": 0.27, "RPBE": -0.11, "range": "0.60 eV, 192% of their mean size (0.22 eV without RPBE)", "signs": "differ, but only by RPBE's"}, "entrance": "PET-MAD pressed the molecule through the layer onto the slab and lifted it off in several ways, and DFT relaxed only the highest point of the lowest one or two, with the height of its centre held and springs that keep its bonds from stretching far, which can raise it. A point whose layer then moved by over 0.8 Å is passed over, so the easiest way in may be lower. It lay 3.3 Å from the slab, and at 0.31 eV against the free molecule in rev-vdW-DF2. It was still 1.9 Å above the layer there, so that energy probably comes from bending the molecule or rearranging the layer, which weren't told apart. It may be a real cost of getting ready to bind, or may be the search's.", "in_rev-vdW-DF2": {"bonded": "it lies clear of the slab", "bonded_on_the_clean_face": "N to 2 Rh; N to 1 Rh", "bonds_to_the_slab_Å": "none, and the nearest contact is 3.60 Å", "own_bonds_Å": {"N1–N2": 1.14, "N2–O3": 1.19}, "bader_charge_e": -0.01, "bader_charges_e": {"N1": 0.12, "N2": 0.21, "O3": -0.35}, "work_function_eV": {"the_layer_alone": 6.58, "with_it": 6.52}, "wavenumbers_cm-1": "20 37 49 53 61 580 583 1291 2257", "to_the_nearest_spectators_Å": ["N2–O(l) 3.12", "N2–O(l) 3.13", "N1–O(l) 3.43"], "structure_Å": "N1 0.00 0.00 3.29; N2 0.58 -0.98 3.31; O3 1.19 -2.00 3.32; O(l) 2.55 -0.01 1.10; O(l) -1.27 -2.23 1.12; O(l) -2.66 0.16 1.12"}, "notes": ["N2O* is bound differently on the clean face (N to 2 Rh; N to 1 Rh), so the two faces' values are of unlike states."], "run_times": ["a search for a fragment's layers with the learned potential PET-MAD (84 atoms): 712 s on 16 vCPUs (AMD EPYC).", "anneals by molecular dynamics, and relaxations with a learned potential, and not DFT (74 atoms): 93 s on one shared H100.", "relaxations with a learned potential, and not DFT, 2 runs (74 to 77 atoms): 2 s each on one shared H100.", "rev-vdW-DF2 relaxation of a slab in our DFT code, 9 runs (74 to 77 atoms): 32 to 418 s each on 16 vCPUs (AMD EPYC, Intel Xeon).", "rev-vdW-DF2 single point on a slab in our DFT code, with a search for lower electronic states, 5 runs (74 to 77 atoms): 20 to 268 s each on 16 vCPUs (AMD EPYC).", "a search for a fragment's poses with the learned potential PET-MAD (67 atoms): 658 s on 16 vCPUs (AMD EPYC).", "a search for a fragment's poses among spectators with the learned potential PET-MAD (77 atoms): 628 s on 16 vCPUs (Intel Xeon).", "r²SCAN+rVV10 single point on a slab in our DFT code, with a search for lower electronic states, 3 runs (74 to 77 atoms): 158 to 195 s each on 16 vCPUs (AMD EPYC, Intel Xeon).", "optB88-vdW single point on a slab in our DFT code, with a search for lower electronic states, 3 runs (74 to 77 atoms): 42 to 122 s each on 16 vCPUs (AMD EPYC, Intel Xeon).", "RPBE single point on a slab in our DFT code, with a search for lower electronic states, 3 runs (74 to 77 atoms): 31 to 87 s each on 16 vCPUs (AMD EPYC, Intel Xeon).", "rev-vdW-DF2 force constants of an adsorbate by finite differences in our DFT code (77 atoms): 249 s on 16 vCPUs (AMD EPYC).", "rev-vdW-DF2 relaxation with a molecule's height held in our DFT code, with the learned potential PET-MAD choosing the steps, 2 runs (77 atoms): 104 to 117 s each on 16 vCPUs (Intel Xeon)."]}